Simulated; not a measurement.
{"formula": "La5Ga2Si", "space_group": "I4/mcm", "property": "Bader charges", "method": {"name": "r²SCAN, with Bader's analysis of the density", "program": "our DFT code", "known_error": "In our tests on over 100 crystals, our DFT code's and VASP's mean charges of an element differed by 0.01 e in the median, and by about 0.3 e at most, in perchlorates, where our DFT code's match a calculation with all the electrons."}, "notes": ["Sites are numbered by element in the order of the structure's list, and are given only where an element's atoms differ by 0.05 e or more.", "A Bader charge is not an oxidation state: in a salt it's usually smaller, and in an alloy it also counts how the atoms share the space.", "Our own script averages the atoms' charges, and gives any maximum of the density on a bond between two like atoms of a non-metal or metalloid to those atoms.", "Electrons between the atoms, as in an electride, count as an atom's unless the density has a maximum there.", "The remaining notes are on the crystal's structure and ground state.", "r²SCAN can give a metal moments that are too large, or that the real one lacks, and can choose the wrong order."], "values": {"mean_charges_e": {"La": 1.02, "Ga": -1.56, "Si": -1.99}, "charges_of_unlike_sites_e": {"La1": 1.17, "La2": 0.99}, "mean_basin_volumes_Å3": {"La": 27.4, "Ga": 30.4, "Si": 35.9}}, "structure": {"cell": {"a": 8.288, "c": 13.63}, "sites": [["La", "4c", 0, 0, 0], ["La", "16l", 0.1742, 0.6742, 0.1506], ["Ga", "8h", 0.3821, 0.8821, 0], ["Si", "4a", 0, 0, 0.25]], "relaxed_in": "r²SCAN", "starting_structure": "a calculated one from the Alexandria database"}, "ground_state": {"method": "r²SCAN", "program": "our DFT code", "energy_above_hull_meV_per_atom": 17, "magnetic_order": "ferromagnetic"}, "run_times": {"this_property": ["Our DFT code, r²SCAN single point with Bader charges, 2 runs (16 atoms, 200 k-points, spin-polarised): 70 to 76 s each on 16 vCPUs (AMD EPYC)."]}}